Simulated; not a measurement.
{"formula": "LiPb2B5O10", "space_group": "P2_1/m", "property": "Bader charges", "method": {"name": "r²SCAN, with Bader's analysis of the density", "program": "our DFT code", "known_error": "In our tests on over 100 crystals, our DFT code's and VASP's mean charges of an element differed by 0.01 e in the median, and by about 0.3 e at most, in perchlorates, where our DFT code's match a calculation with all the electrons."}, "notes": ["Sites are numbered by element in the order of the structure's list, and are given only where an element's atoms differ by 0.05 e or more.", "A Bader charge is not an oxidation state: in a salt it's usually smaller, and in an alloy it also counts how the atoms share the space.", "Our own script averages the atoms' charges, and gives any maximum of the density on a bond between two like atoms of a non-metal or metalloid to those atoms.", "The values leave out spin–orbit coupling.", "The remaining notes are on the crystal's structure and ground state.", "The gap in r²SCAN is typically 20 to 30% too narrow, by our tests.", "With spin–orbit coupling a gap in r²SCAN is usually too narrow, so it needn't be nearer the real one than the gap without."], "structure": {"cell": {"a": 4.415, "b": 14.066, "c": 6.897, "beta": 107.79}, "sites": [["Li", "2e", 0.0681, 0.25, 0.0225], ["Pb", "4f", 0.392, 0.5814, 0.6898], ["B", "2e", 0.3385, 0.25, 0.4897], ["B", "4f", 0.031, 0.5763, 0.1842], ["B", "4f", 0.4672, 0.1615, 0.8173], ["O", "2e", 0.3063, 0.25, 0.2906], ["O", "2e", 0.4005, 0.25, 0.9002], ["O", "4f", 0.1752, 0.5085, 0.3213], ["O", "4f", 0.1869, 0.6415, 0.1025], ["O", "4f", 0.3015, 0.0805, 0.8805], ["O", "4f", 0.3666, 0.1644, 0.593]], "relaxed_in": "r²SCAN", "starting_structure": "a calculated one from the Materials Cloud three-dimensional crystals database, as copied in the data set Massive Atomic Diversity"}, "values": {"mean_charges_e": {"Li": 0.9, "Pb": 1.49, "B": 2.42, "O": -1.6}, "charges_of_unlike_sites_e": {"O1": -1.58, "O2": -1.65, "O3": -1.5, "O4": -1.65, "O5": -1.61, "O6": -1.63}, "mean_basin_volumes_Å3": {"Li": 2.9, "Pb": 23.3, "B": 1.4, "O": 14.7}}, "ground_state": {"method": "r²SCAN", "program": "our DFT code", "energy_above_hull_meV_per_atom": 0, "magnetic_order": "none"}, "run_times": {"this_property": ["Our DFT code, r²SCAN single point with Bader charges (36 atoms, 96 k-points): 24 s on 16 vCPUs (AMD EPYC)."]}}